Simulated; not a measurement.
{"formula": "InVO4", "space_group": "Cmcm", "property": "the elastic constants, and the bulk, shear and Young's moduli", "method": {"name": "small strains, starting from the crystal as relaxed in LAK", "program": "VASP 6.6.1", "run_in": "LAK", "as_run": ["VASP strained the relaxed crystal, in LAK."], "in_general": "The cell is strained slightly along each independent direction, its atoms are relaxed, and the elastic constants are read from the stresses, in the ground state's own method and magnetic order. The moduli are Hill's means for a dense polycrystal at 0 K. They say how a perfect crystal gives at first, and nothing of when it yields or breaks. Our DFT code, VASP or ABINIT gives the forces and stresses, and our own scripts fit the constants to them. Outside our DFT code they also relax the atoms, and they correct VASP's stress for its cutoff."}, "notes": ["VASP strained the relaxed crystal, in LAK."], "caution": "Some of these results are doubtful; see the notes after them.", "structure": {"cell": {"a": 5.776, "b": 8.566, "c": 6.701}, "sites": [["In", "4a", 0, 0, 0], ["V", "4c", 0, 0.3604, 0.25], ["O", "8f", 0, 0.2487, 0.0466], ["O", "8g", 0.2429, 0.9754, 0.25]], "relaxed_in": "LAK", "starting_structure": "a measured one from the Crystallography Open Database"}, "values": {"bulk_modulus_in_GPa": null, "shear_modulus_in_GPa": null, "Young's_modulus_in_GPa": null}, "notes_on_the_results": {"notes": ["Stiffness: no reliable result. Two cells with opposite strains lie on average 0.21 meV per atom lower than they would if their stress were linear in the strain, so the stresses give no reliable elastic constants. That happens where the atoms are about to shift off their places, and any strain of that kind tips them.", "A linear fit to the stresses all the same gives, in GPa, C₁₁ = 215, C₁₂ = 69.5, C₁₃ = 78.0, C₂₂ = 102, C₂₃ = 41.5, C₃₃ = 141, C₄₄ = 50.4, C₅₅ = 53.9, C₆₆ = 35.7 (atoms relaxed under strains of about 1%, x along a and y in the plane of a and b). Hill's mean of those gives a bulk modulus of 85.9 GPa and a shear modulus of 44.6 GPa. These numbers may be far off, and don't count as results."]}, "run_times": {"this_calculation": ["The learned potential PET-OMat, finite-difference Hessian to precondition DFT's relaxation, 7 runs (12 atoms): 6 to 10 s each on 4 vCPUs, summing to 65 s.", "VASP, LAK relaxation in a fixed cell for the elastic constants, 7 runs (12 atoms, 128 k-points): from 6.6 min to 11 min (both of those: 4 steps) on 16 vCPUs, summing to 56 min.", "Together these used 15 vCPU-hours."]}}